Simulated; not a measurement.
{"formula": "Er(OH)2Cl", "space_group": "P2_1/m", "property": "band gap under pressure", "method": {"name": "r²SCAN+rVV10, from cells of slightly less and more volume with the shape and atoms relaxed, at 0 K", "program": "our DFT code", "known_error": "In our tests of r²SCAN on nine mostly stiff crystals without moments, the gap's dE/d ln V was on average 1.0 eV from the measured one and its dE/dP 7 meV per GPa, though a soft crystal's error per GPa can be many times that; none of those tests used our PAW files with 4f in the core."}, "notes": ["Its molecules, chains or layers are only weakly bound to one another, so the modulus, and any slope per GPa, is rough.", "The remaining notes are on the crystal's structure and ground state.", "Er is calculated as trivalent, with its 4f electrons held in the core, so their moment and levels are left out. Its PAW file is pslibrary's, regenerated with an added f projector that was set by agreement with VASP.", "The gap in r²SCAN+rVV10 is usually too narrow, but the 4f levels that are left out, above all Pr's and Tb's, can really lie inside a wide gap, and make the real one narrower still."], "caution": "Some of these results are doubtful; see the notes after them.", "values": {"gap_slope_with_pressure_meV_per_GPa": null, "gap_slope_with_log_volume_eV": null, "least_direct_gap_slope_with_log_volume_eV": null, "hydrostatic_bulk_modulus_GPa": 57.8}, "structure": {"cell": {"a": 6.113, "b": 3.544, "c": 6.541, "beta": 106.14}, "sites": [["Er", "2e", 0.2162, 0.25, 0.3892], ["O", "2e", 0.0476, 0.25, 0.6609], ["O", "2e", 0.6044, 0.25, 0.4085], ["H", "2e", 0.1425, 0.25, 0.8067], ["H", "2e", 0.6247, 0.25, 0.2668], ["Cl", "2e", 0.7298, 0.25, 0.9275]], "relaxed_in": "r²SCAN+rVV10", "starting_structure": "a measured one from the Crystallography Open Database"}, "ground_state": {"method": "r²SCAN+rVV10", "program": "our DFT code", "energy_above_hull_meV_per_atom": 0, "band_gap_eV": 5.25, "magnetic_order_without_4f_moments": "none"}, "notes_on_the_results": {"notes": ["With 2% less and more volume (steps of 0.02 in ln V), and the shape and atoms relaxed, the pressure changes by +1.21 and −1.10 GPa, which is a bulk modulus of 57.8 GPa. Each 1% of volume changes a by 0.46%, b by 0.03% and c by 0.34%, and the angles too.", "The r²SCAN+rVV10 gap changes by +16 meV when squeezed and by −8 meV when stretched. Those make no single slope. The squeezed side alone gives a dE/d ln V of −0.80 eV and the stretched side −0.39, and neither counts as a result.", "The least direct gap changes by +16 meV when squeezed and by −8 meV when stretched. Those make no single slope. The squeezed side alone gives a dE/d ln V of −0.80 eV and the stretched side −0.39, and neither counts as a result."]}, "run_times": {"this_property": ["Our DFT code, r²SCAN+rVV10 relaxation in a fixed cell, 9 runs (12 atoms, 280 k-points): from 8 s (1 step) to 29 s (6 steps) on 16 vCPUs (AMD EPYC), summing to 2.2 min.", "Our DFT code, r²SCAN+rVV10 single point with band energies, 3 runs (12 atoms, 72 k-points, bands at 77 k-points): 5 to 8 s each on 16 vCPUs (AMD EPYC), summing to 20 s.", "Together these used 41 vCPU-minutes."]}}